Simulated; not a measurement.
{"formula": "Ti3NbRh2", "space_group": "P4/mmm", "property": "orbital make-up of the electronic states", "method": {"name": "r²SCAN, with Löwdin's projections of the states", "program": "our DFT code", "known_error": "In our tests on 61 crystals, our DFT code and VASP agreed within 0.05 eV on a centre and 1 point on a share nine times in ten, but another choice of orbitals often changes a share by 10 to 60% of itself, and typically moves a centre by 0.1 eV, or by 0.3 for an early metal's d and 0.7 for a metal's p."}, "notes": ["Our DFT code projects the states on free atoms' orbitals, made orthogonal by Löwdin's method, and our own script averages over energy, so counts and shares are approximate.", "A shell's centre is the mean energy of the middle 80% of its filled states, over all its element's atoms, and its marks are the means around their 10% and 90% points. Its count includes its share of the bonds, so a formally empty shell has one too.", "Energies are from the Fermi level, and states are counted down to −12 eV, or −17 for Ti 3d and Nb 4d. A shell may have gaps between its marks, so its centre is a mean and needn't be a level. Weight in a distant band can pull a mark far out, and the centre too.", "Densities of states are of both spins, and are converged to about 5%, except beside narrow peaks and in dips. Those at the Fermi level are averaged over about 0.1 eV, so beside a steep edge they take in its tail.", "The rest of the states lies in shells that aren't named, such as most elements' outer s, or in no orbital, as between the atoms. Most metals' empty p shells aren't projected on, so their neighbours' counts and shares take in part of that weight."], "values": {"filled_shells": {"Ti 3d": {"electrons_per_atom": 2.8, "centre_eV": -2.15, "lower_mark_eV": -4.5, "upper_mark_eV": -0.3}, "Nb 4d": {"electrons_per_atom": 4.5, "centre_eV": -1.74, "lower_mark_eV": -3.4, "upper_mark_eV": -0.4}, "Rh 4d": {"electrons_per_atom": 8.3, "centre_eV": -3.45, "lower_mark_eV": -4.7, "upper_mark_eV": -1.9}}, "states_at_the_fermi_level_per_eV_per_atom": 0.71, "mean_states_per_eV_per_atom_in_ranges_from_the_fermi_level": {"−1.5 to 0 eV": 0.8, "−0.3 to 0 eV": 0.84, "0 to 0.3 eV": 0.83, "0 to 1.5 eV": 1.36}, "shares_at_the_fermi_level_percent": {"Ti 3d": 50, "Nb 4d": 19, "Rh 4d": 19, "the rest": 13}, "states_at_the_fermi_level_per_eV_per_atom_of_its_element": {"Ti 3d": 0.71, "Nb 4d": 0.82, "Rh 4d": 0.4}}, "structure": {"cell": {"a": 3.129, "c": 9.529}, "sites": [["Ti", "1a", 0, 0, 0], ["Ti", "2g", 0, 0, 0.324], ["Nb", "1d", 0.5, 0.5, 0.5], ["Rh", "2h", 0.5, 0.5, 0.1556]], "relaxed_in": "r²SCAN", "starting_structure": "a calculated one from the Alexandria database"}, "ground_state": {"method": "r²SCAN", "program": "our DFT code", "energy_above_hull_meV_per_atom": 41, "magnetic_order": "none"}, "notes_on_the_results": {"notes": ["Within 1.5 eV of the Fermi level the density of states, per eV and atom and averaged over about 0.1 eV, is highest (1.68) at +0.60 eV. Within 1.5 eV of the Fermi level it is lowest (0.68) at −1.00 eV."]}, "run_times": {"this_property": ["Our DFT code, r²SCAN single point with density of states (6 atoms, 484 k-points, 3,087-point k-mesh for the density of states): 25 s on 4 vCPUs (AMD EPYC)."]}}